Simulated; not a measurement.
{"formula": "TlNpCl6", "space_group": "P-31c", "property": "refractive index and optical absorption", "method": {"name": "r²SCAN+rVV10 by independent particles, moved to HSE06's gap, without excitons, local fields, phonons or spin–orbit coupling", "program": "dft", "known_error": "In our test on PbTe, whose gap spin–orbit coupling nearly closes, this method falsely made it a solar cell of 28% efficiency."}, "notes": ["Spin–orbit coupling, which is left out, splits a partly filled f shell, and may change the gap and this spectrum markedly.", "The onsets share the error of HSE06's gap. We have no test on such magnets, and in our tests on four magnetic dioxides of actinides HSE06 missed the measured gap by 0.3 eV on average.", "The remaining notes are on the crystal's structure and ground state.", "A partly filled 5f shell has several states in r²SCAN, and a calculation can end in one that is up to 0.1 eV per atom above the lowest, with another gap and another ranking of the magnetic orders.", "The ground state's moments on neptunium are the spins alone, without the orbital moments that spin–orbit coupling brings. The real moments on neptunium, and their order, may be quite different, or they may vanish.", "r²SCAN puts the filled 5f levels of neptunium too high and the empty ones too low, so the real gap may be much wider than r²SCAN's, as it was by 1.5 to 2 eV in our tests of three dioxides.", "The ground state's two gaps alone don't show whether spin–orbit coupling has inverted the bands.", "With spin–orbit coupling a gap in r²SCAN+rVV10 is usually too narrow, unless the bands are inverted, so it needn't be nearer the real one than the gap without.", "r²SCAN+rVV10 can choose the wrong magnetic order, or give one to a crystal that really has none."], "caution": "Some of these results are doubtful; see the notes after them.", "structure": {"cell": {"a": 6.726, "c": 12.603}, "sites": [["Tl", "2c", "1/3", "2/3", 0.25], ["Np", "2b", 0, 0, 0], ["Cl", "12i", 0.0642, 0.332, 0.6161]], "relaxed_in": "r²SCAN+rVV10", "starting_structure": "a calculated one from the Alexandria database"}, "values": {"refractive_index_at_long_wavelengths": 1.98, "electronic_permittivity": 3.94, "refractive_index_at_589_nm": 2.19, "refractive_index_at_589_nm_by_polarisation": {"across c": 2.18, "along c": 2.21}, "birefringence_at_long_wavelengths": 0.016, "birefringence_at_589_nm": 0.025, "abbe_number": null, "onset_of_direct_absorption_at_1_per_μm_eV": 2.17, "onset_above_band_gap_eV": 0.24, "onset_of_direct_absorption_at_10_per_μm_eV": 2.85, "direct_absorption_at_589_nm_per_μm": 0.1, "efficiency_of_an_ideal_solar_cell_0.5_μm_thick_by_direct_absorption_percent": 16.3}, "ground_state": {"method": "r²SCAN+rVV10", "program": "dft", "energy_above_hull_meV_per_atom": 57, "magnetic_order": "ferromagnetic", "kind_of_order_is_decided_in_this_method": false}, "notes_on_the_results": {"notes": ["Spin–orbit coupling takes much of r²SCAN+rVV10's gap, so this spectrum, which lacks it, may be far from the real one.", "Every transition is moved up by 1.20 eV, which makes the least direct gap 2.08 eV, as in HSE06. The band gap in HSE06 is 1.93 eV, and without phonons nothing is absorbed between the two.", "The transition across r²SCAN+rVV10's least direct gap, at Γ, is forbidden or nearly so: its Kane energy 2|p|²/m is under 0.01 eV. No transition at that point up to 3.0 eV higher has a mean Kane energy of 1 eV.", "The polarisations' onsets lie close together: their spread, from where one reaches 1 per μm to where all do, is 0.04 eV.", "Up to 9 eV, the mean ε₂, smoothed by 0.1 eV, has 7 peaks, of which the lowest in energy and the most prominent are 0.64 at 2.3 eV, 2.5 at 3.5 eV, 3.0 at 5.6 eV and 4.7 at 8.1 eV.", "Light of 589 nm lies above the direct gap, so the index there is the real part of a complex one, which we haven't tested and which can change fast with the wavelength. The mean index rises by 0.0809 from 656 to 486 nm, for an Abbe number of 14.8, which doesn't count, since the crystal absorbs at or near those wavelengths.", "Sunlight (AM1.5G) offers 16.3 mA/cm² above the band gap of 1.93 eV, of which a film 500 nm thick on a mirror, with no reflection at its front, absorbs 10.9 by direct transitions. With only the radiative loss of a perfect absorber with that gap, a film's efficiency would be 16.3%. That is as uncertain as the absorption near the edge.", "The shift exceeds the gap that it corrects, so the strength of the absorption near the edge is uncertain. Where that absorption is strong, the index is uncertain too, even at long wavelengths. In a magnet one shift for all transitions is crude, and those within an ion's own shell, which colour many such crystals, are missing. With Tl and Np, spin–orbit coupling could lower the edge by anything from almost nothing to about 1.2 eV, and no value from this spectrum is corrected for that. If p, d or f levels of Tl and Np form a band edge, spin–orbit coupling mixes them, which can brighten a weak or forbidden transition, though not one that parity forbids. r²SCAN+rVV10 misplaces the f levels of Np, so the transitions from or to them are unreliable.", "The remaining notes are on the crystal's structure and ground state.", "The magnetic order is undecided, since the lowest states are too close to rank with confidence.", "The gap depends on the order: in r²SCAN+rVV10 and on the same k-points, another state, with opposed spins and no net moment, has a gap that is 0.09 eV wider."]}, "run_times": {"this_property": ["HSE06 single point with band energies, 2 runs (16 atoms, 18 k-points, bands at 5 k-points, spin-polarised): 11 min each on 16 vCPUs (Intel Xeon).", "PBEsol+U single point, 2 runs (16 atoms, 12 k-points, spin-polarised): 49 s each on 4 vCPUs (Intel Xeon).", "PBEsol+U search for the lowest filling of the orbitals (16 atoms, 12 k-points, spin-polarised, light settings): 12 min on 4 vCPUs (Intel Xeon).", "r²SCAN+rVV10 single point with independent-particle optics, 2 runs (16 atoms, 96 k-points, spin-polarised): 69 s (1 k-point for the optics, 50 empty bands) and 5.7 min (110 empty bands, k·p interpolation between the k-points) on 16 vCPUs (Intel Xeon).", "Together these used 8.5 vCPU-hours."]}}